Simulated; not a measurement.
{"material": "Pnma Co₂Si(100) on Fm-3m TaC(100)", "family": "joints between two conductors", "design": {"substrate": "TaC", "film": "Co2Si", "fit": 1}, "method": "One abrupt interface between two stoichiometric slabs in vacuum, at 0 K, with the film strained to the substrate. Indices are on the axes of each space group's standard setting. Each crystal was relaxed beforehand in r²SCAN+rVV10 in VASP. The learned potential PET-MAD ranked its faces and endings, and with D3 chose the arrangement, and but for magnetic metals and some other magnets set the film's thinning and inner displacements and each slab's far face, which DFT holds as they are. r²SCAN+rVV10 in our DFT code (PAW, 480 eV, dipole correction) relaxed up to 6 Å on each side of the interface, and the same atoms of each slab alone, for up to three pairs of endings. The values are those of the pair with the highest work of separation less the cost of its two cuts, which is the potential's less what the bare slabs gain in DFT.", "check_against_measurements": {"summary": "The works were compared with published values for 30 pairs. The 6 pairs of solid elements, whose values rest on estimated surface energies, were 0.27 J/m² off (root mean square), but the 24 of a metal on a carbide, nitride or boride, mostly measured as liquid drops and then raised by 28% (the median by which the solid metals' calculated surface energies exceed their liquids' measured surface tensions), were 1.3 J/m² too high on average, and their differences hardly beat predicting none (1.15 against 1.26 J/m²). The work functions of 41 faces, nearly all of elements, were 0.31 eV off, and 0.11 eV too low on average. Works between other compounds, and the distance, are unchecked. About a fifth of the library was added after this comparison: most of its magnets, ordered alloys and semimetals, every crystal of over 24 atoms, and those with Pr, Nd or a noble gas.", "properties": {"work of separation": {"bar": "missed, with an error in a change of 1.18 J/m², against a bar of 0.45 and 1.44 for predicting no change", "least_change_taken_as_resolved": "1.45 J/m²"}, "contact potential": {"bar": "missed, with an error in a change of 0.41 eV, against a bar of 0.30 and 0.82 for predicting no change", "least_change_taken_as_resolved": "0.45 eV"}}}, "warnings": ["Co₂Si is taken to have no magnetic order, and so has no spin here, whether or not r²SCAN would give it a moment.", "Nothing tests how far the two crystals would react in time, or whether this interface could be grown. Other faces, endings or oxygen contents can give very different values."], "substrate": {"formula": "TaC", "space_group": "Fm-3m", "lattice_lengths_A": [4.455, 4.455, 4.455], "face": "(100)", "cells_in_the_ending": 1, "outer_planes_before_relaxing": "TaC, TaC at 2.2 Å", "on_the_relaxed_bare_face": "each element's outermost atom lies at a depth of 0.0 Å for C and 0.2 Å for Ta", "bare_work_function_eV": 3.58}, "film": {"formula": "Co2Si", "space_group": "Pnma", "lattice_lengths_A": [4.798, 3.659, 6.982], "face": "(100)", "cells_in_the_ending": 1, "outer_planes_before_relaxing": "Co, Co at 0.4 Å, CoSi at 1.1 Å, CoSi at 1.7 Å", "on_the_relaxed_bare_face": "each element's outermost atom lies at a depth of 0.0 Å for Co and 0.8 Å for Si", "note": "The lattice lengths are the unstrained crystal's, and the bare levels the strained film's.", "bare_work_function_eV": 4.07}, "fit": "2 cells of Co₂Si(100) on 5 of TaC(100), with [010] along [01-3], in 49.6 Å² and 120 atoms; the film is strained by +0.9% and −3.7% in the plane and +1.5% along its normal", "values": {"work_of_separation_J_per_m2": 4.33, "shortest_distance_across_A": 1.83, "contact_potential_eV": 0.49}, "standard_errors": {}, "definitions": {"work_of_separation_J_per_m2": "The energy to part the interface into two relaxed slabs, with the film still strained.", "shortest_distance_across_A": "The shortest distance between an atom of the substrate and one of the film.", "contact_potential_eV": "The film's work function less the substrate's, on the bare faces that join."}, "search": ["the learned potential PET-MAD, with D3's dispersion, relaxed 30 placings of 3 pairs of endings, and has a work of separation of 4.55 J/m² for this one", "TaC ends, before relaxing and in one cell of its face, in TaC, TaC at 2.2 Å", "Co₂Si ends, before relaxing and in one cell of its face, in Co, Co at 0.4 Å, CoSi at 1.1 Å, CoSi at 1.7 Å"], "other_endings": ["in the same DFT with Co₂Si ending in Co, CoSi at 0.7 Å, CoSi at 1.3 Å, Co at 2.0 Å, which ranks 0.72 J/m² behind: contact potential +0.82 eV and work of separation 3.47 J/m², with a bare work function of 4.40 eV for Co₂Si and Co–C nearest across (its joined cell's furthest atom, of Co, moved 1.21 Å; less sure, for a rearranged joined cell and the start of a reaction or of mixing)", "in the same DFT with Co₂Si ending in CoSi, CoSi at 0.7 Å, Co at 1.4 Å, Co at 1.8 Å, which ranks 1.47 J/m² behind: contact potential +1.14 eV and work of separation 2.88 J/m², with a bare work function of 4.72 eV for Co₂Si and Co–C nearest across (its joined cell's furthest atom, of Co, moved 0.57 Å)"], "bonding": "shortest distance across 1.83 Å (Co–C, the film's atom first); contacts within 1.17 times their covalent radii and 0.7 Å of both atoms' shortest: Co–C 10.1 per nm² at 1.83–1.98 Å, Co–Ta 4.0 per nm² at 2.57–2.85 Å, Si–Ta 8.1 per nm² at 2.89–3.19 Å", "structure": {"cell_A": [[3.15, 6.301, 0.0], [-6.301, 3.15, 0.0], [0.0, 0.0, 38.4]], "symbols": "Ta C Ta C Ta C Ta C Ta C Ta C Ta C Ta C Ta C Ta C Ta C Ta C Ta C Ta C Ta C Ta C Ta C Ta C Ta C Ta C Ta C Ta C Ta C Ta C Ta C Ta C Ta C Ta C Ta C Ta C Co Si Si Co Co Co Co Si Si Co Co Co Co Si Si Co Co Co Co Si Si Co Co Co Co Si Si Co Co Co Co Si Si Co Co Co Co Si Si Co Co Co Co Si Si Co Co Co Co Si Si Co Co Co Co Si Si Co Co Co", "substrate_atoms": 60, "positions_from_the_learned_potential_A": [[-1.57, 4.73, 7.36], [-3.15, 6.3, 7.13], [-3.15, 3.15, 9.49], [-1.57, 4.73, 9.41], [-1.58, 4.73, 11.66], [-0.0, 3.15, 11.66], [-3.15, 3.15, 13.86], [-1.58, 4.73, 13.86], [-1.57, 4.75, 16.06], [-3.14, 3.14, 16.09], [-3.1, 3.08, 18.23], [-1.59, 4.72, 18.19], [-1.57, 7.88, 7.36], [-6.3, 3.15, 7.13], [-3.15, 6.3, 9.49], [-1.57, 7.88, 9.41], [-1.58, 7.88, 11.66], [-0.0, 6.3, 11.66], [-3.15, 6.3, 13.87], [-1.58, 7.88, 13.87], [-1.6, 7.86, 16.07], [-3.17, 6.3, 16.14], [-3.19, 6.33, 18.35], [-1.58, 7.86, 18.19], [-4.72, 4.73, 7.36], [0.0, 3.15, 7.13], [-6.3, 3.15, 9.49], [-4.72, 4.73, 9.41], [-4.73, 4.73, 11.66], [-3.15, 3.15, 11.66], [3.15, 6.3, 13.87], [-4.73, 4.72, 13.9], [-4.74, 4.72, 16.13], [-3.14, 9.44, 16.15], [-3.15, 9.44, 18.38], [-4.71, 4.7, 18.28], [1.58, 4.73, 7.36], [0.0, 6.3, 7.13], [0.0, 3.15, 9.49], [1.58, 4.73, 9.41], [1.58, 4.73, 11.66], [-3.15, 6.3, 11.66], [-0.0, 3.15, 13.88], [1.57, 4.72, 13.9], [1.58, 4.73, 16.13], [0.0, 3.15, 16.15], [0.02, 3.2, 18.33], [1.56, 4.76, 18.37], [-1.57, 1.58, 7.36], [-3.15, 3.15, 7.13], [0.0, 6.3, 9.49], [-1.57, 1.58, 9.41], [-1.58, 1.58, 11.66], [3.15, 6.3, 11.66], [0.0, 6.3, 13.88], [-1.57, 1.57, 13.9], [-1.54, 1.55, 16.12], [0.01, 6.31, 16.15], [-0.03, 6.31, 18.34], [-1.53, 1.56, 18.35], [-0.72, 3.81, 31.27], [1.28, 2.82, 31.14], [-2.56, 2.77, 30.62], [-4.67, 3.82, 30.51], [-0.47, 1.72, 29.98], [-2.56, 4.73, 29.59], [-4.69, 5.8, 28.9], [-0.48, 3.7, 28.85], [-4.39, 3.68, 28.27], [-2.32, 2.64, 28.19], [-0.17, 1.57, 27.55], [-2.88, 4.9, 27.14], [-0.73, 3.82, 26.54], [1.34, 2.79, 26.39], [-2.6, 2.78, 25.91], [-4.67, 3.82, 25.76], [-0.53, 1.75, 25.12], [-2.53, 4.72, 24.73], [-4.7, 5.81, 24.1], [-0.45, 3.68, 23.97], [-4.39, 3.68, 23.54], [-2.32, 2.65, 23.35], [-0.09, 1.54, 22.63], [-2.96, 4.85, 22.3], [-0.76, 3.83, 21.75], [1.12, 2.9, 21.27], [-2.81, 2.85, 21.07], [-4.57, 4.28, 20.14], [-0.83, 1.74, 20.2], [-2.1, 4.7, 19.96], [0.86, 6.96, 31.27], [2.86, 5.97, 31.14], [-0.98, 5.92, 30.62], [-3.09, 6.97, 30.51], [1.11, 4.87, 29.98], [-0.98, 7.88, 29.59], [-3.11, 8.95, 28.9], [1.09, 6.85, 28.85], [-2.82, 6.83, 28.27], [-0.74, 5.79, 28.19], [1.41, 4.72, 27.55], [-1.31, 8.05, 27.14], [0.84, 6.97, 26.54], [2.92, 5.94, 26.39], [-1.02, 5.93, 25.91], [-3.09, 6.97, 25.76], [1.05, 4.9, 25.13], [-0.95, 7.86, 24.75], [-3.11, 8.94, 24.1], [1.13, 6.83, 23.99], [-2.83, 6.81, 23.5], [-0.74, 5.8, 23.37], [1.46, 4.73, 22.66], [-1.37, 8.08, 22.36], [0.89, 7.03, 21.76], [-3.22, 9.15, 21.24], [-0.87, 6.03, 21.12], [-3.11, 6.8, 21.08], [1.2, 5.0, 20.24], [-1.37, 8.05, 20.01]], "relaxed_positions_A": [[-1.57, 4.73, 7.36], [-3.15, 6.3, 7.13], [-3.15, 3.15, 9.49], [-1.57, 4.73, 9.41], [-1.58, 4.73, 11.66], [0.0, 3.15, 11.66], [-3.15, 3.15, 13.88], [-1.58, 4.72, 13.87], [-1.58, 4.74, 16.09], [-3.15, 3.15, 16.09], [-3.1, 3.09, 18.24], [-1.59, 4.73, 18.22], [-1.57, 7.88, 7.36], [-6.3, 3.15, 7.13], [-3.15, 6.3, 9.49], [-1.57, 7.88, 9.41], [-1.58, 7.88, 11.66], [0.0, 6.3, 11.66], [-3.16, 6.3, 13.88], [-1.58, 7.87, 13.88], [-1.59, 7.87, 16.11], [-3.16, 6.3, 16.13], [-3.18, 6.32, 18.33], [-1.58, 7.87, 18.23], [-4.72, 4.73, 7.36], [0.0, 3.15, 7.13], [-6.3, 3.15, 9.49], [-4.72, 4.73, 9.41], [-4.73, 4.73, 11.66], [-3.15, 3.15, 11.66], [3.15, 6.3, 13.88], [-4.73, 4.72, 13.89], [-4.73, 4.71, 16.13], [-3.15, 9.45, 16.14], [-3.17, 9.43, 18.34], [-4.71, 4.72, 18.32], [1.58, 4.73, 7.36], [0.0, 6.3, 7.13], [0.0, 3.15, 9.49], [1.58, 4.73, 9.41], [1.58, 4.73, 11.66], [-3.15, 6.3, 11.66], [-0.0, 3.15, 13.89], [1.57, 4.73, 13.9], [1.57, 4.73, 16.11], [0.0, 3.15, 16.14], [0.01, 3.19, 18.32], [1.56, 4.74, 18.37], [-1.57, 1.58, 7.36], [-3.15, 3.15, 7.13], [0.0, 6.3, 9.49], [-1.57, 1.58, 9.41], [-1.58, 1.58, 11.66], [3.15, 6.3, 11.66], [0.0, 6.3, 13.88], [-1.57, 1.57, 13.89], [-1.56, 1.56, 16.1], [-0.0, 6.3, 16.13], [-0.03, 6.29, 18.32], [-1.54, 1.57, 18.36], [-0.67, 3.79, 31.34], [1.33, 2.79, 31.21], [-2.51, 2.74, 30.69], [-4.62, 3.8, 30.58], [-0.42, 1.7, 30.06], [-2.51, 4.71, 29.66], [-4.64, 5.77, 28.97], [-0.43, 3.67, 28.92], [-4.34, 3.66, 28.34], [-2.27, 2.62, 28.26], [-0.12, 1.55, 27.62], [-2.83, 4.87, 27.21], [-0.68, 3.8, 26.61], [1.39, 2.76, 26.46], [-2.55, 2.76, 25.98], [-4.62, 3.8, 25.83], [-0.5, 1.75, 25.19], [-2.47, 4.7, 24.77], [-4.66, 5.8, 24.19], [-0.4, 3.66, 24.01], [-4.36, 3.67, 23.61], [-2.31, 2.63, 23.4], [-0.02, 1.52, 22.67], [-2.94, 4.83, 22.34], [-0.75, 3.8, 21.79], [1.15, 2.89, 21.28], [-2.8, 2.84, 21.1], [-4.58, 4.27, 20.14], [-0.87, 1.69, 20.21], [-2.07, 4.71, 20.0], [0.91, 6.94, 31.34], [2.91, 5.94, 31.21], [-0.93, 5.89, 30.69], [-3.04, 6.95, 30.58], [1.16, 4.85, 30.06], [-0.93, 7.86, 29.66], [-3.06, 8.92, 28.97], [1.14, 6.82, 28.92], [-2.77, 6.81, 28.34], [-0.69, 5.77, 28.26], [1.46, 4.7, 27.62], [-1.26, 8.02, 27.21], [0.89, 6.95, 26.61], [2.97, 5.91, 26.46], [-0.97, 5.91, 25.98], [-3.04, 6.95, 25.83], [1.08, 4.88, 25.21], [-0.91, 7.84, 24.79], [-3.09, 8.93, 24.17], [1.16, 6.81, 24.08], [-2.8, 6.8, 23.55], [-0.7, 5.78, 23.43], [1.5, 4.7, 22.72], [-1.33, 8.08, 22.41], [0.95, 7.01, 21.88], [-3.2, 9.13, 21.27], [-0.82, 6.03, 21.17], [-3.09, 6.8, 21.14], [1.22, 5.01, 20.26], [-1.39, 8.04, 20.04]], "largest_force_eV_per_A": 0.027}, "notes_on_the_results": {"warnings": ["Co₂Si relaxed to a volume 6% under that of the measured structure from which it started."]}, "run_times": ["structure search with the learned potential PET-MAD and D3 (120 atoms): 308 s on 16 vCPUs (AMD EPYC).", "r²SCAN+rVV10 relaxation of a slab in our DFT code, 7 runs (60 to 120 atoms): 47 to 513 s each on 16 vCPUs (Intel Xeon).", "r²SCAN+rVV10 single point of a slab in our DFT code, 7 runs (60 to 120 atoms): 117 to 764 s each on 16 vCPUs (AMD EPYC, Intel Xeon)."]}